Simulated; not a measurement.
{"formula": "Ba3TiMoO8", "space_group": "R3m", "property": "phonon spectrum", "method": {"name": "harmonic phonons by finite displacements in r²SCAN", "program": "Our DFT code for the forces and phonopy 4.13 for the interpolation, with our own scripts for the force constants and sums", "known_error": "In our tests of r²SCAN, 11 of 136 crystals with a measured structure had an imaginary mode, and in 7 crystals whose lowest mode was at 20i to 73i cm⁻¹, VASP's lay within 9 cm⁻¹ of it."}, "notes": ["The force constants are from frozen waves at 4 distinct wavevectors, on a superlattice that is at least 11 Å across.", "The LO–TO splitting is from Born charges and ε∞ found by perturbation theory in our DFT code with r²SCAN.", "The optical frequencies at Γ are without the shift of the longitudinal modes.", "The zone's boundary is listed only where a wave doubles the cell.", "The dispersion's lines are in the reciprocal axes of the conventional cell, and run from Γ up to the wave that doubles the primitive cell. A point with * is interpolated, which is least sure for the lowest branches, and can make a real mode imaginary. At ζ = 0 the longitudinal modes have their shift for that direction.", "A negative frequency is an imaginary one.", "Wavevectors q are in the reciprocal axes of the conventional cell.", "The remaining notes are on the crystal's structure and ground state.", "In a wide-gap oxide of Ti, V, Nb, Ta, Mo or W, the gap in r²SCAN is typically 0 to 15% below the measured edge of absorption, by our tests."], "caution": "Some of these results are doubtful; see the notes after them.", "structure": {"cell": {"a": 5.944, "c": 21.41}, "sites": [["Ba", "3a", 0, 0, 0], ["Ba", "3a", 0, 0, 0.1879], ["Ba", "3a", 0, 0, 0.4036], ["Ti", "3a", 0, 0, 0.7929], ["Mo", "3a", 0, 0, 0.6058], ["O", "3a", 0, 0, 0.5238], ["O", "3a", 0, 0, 0.8774], ["O", "9b", 0.1649, 0.8351, 0.7623], ["O", "9b", 0.1705, 0.8295, 0.2991]], "relaxed_in": "r²SCAN", "starting_structure": "a calculated one from the Alexandria database"}, "values": {"has_imaginary_modes": true, "most_imaginary_frequency_cm-1": -90, "most_imaginary_at": "Γ", "highest_frequency_cm-1": 941, "optical_frequencies_at_gamma_cm-1": [-90, 11, 11, 66, 66, 98, 103, 103, 110, 110, 118, 137, 145, 145, 158, 164, 164, 182, 291, 291, 312, 312, 330, 330, 330, 344, 344, 406, 680, 680, 703, 775, 822, 822, 863, 931], "highest_longitudinal_frequency_at_gamma_cm-1": 941, "frequencies_at_zone_boundary_cm-1": {"q = (0, 0, 3/2)": [-90, -31, -31, 36, 36, 60, 60, 84, 84, 99, 108, 115, 115, 118, 136, 141, 141, 158, 162, 162, 218, 296, 296, 318, 318, 328, 328, 342, 342, 364, 412, 680, 680, 750, 780, 822, 822, 908, 939], "q = (0, 1/2, 1)": [-22, 43, 51, 60, 67, 70, 73, 98, 105, 107, 109, 122, 130, 135, 144, 153, 157, 166, 170, 176, 216, 283, 303, 308, 310, 318, 329, 341, 344, 359, 378, 680, 698, 762, 764, 821, 851, 884, 928], "q = (1/2, 0, 1/2)": [-6, 46, 51, 51, 69, 75, 82, 92, 99, 108, 109, 118, 122, 144, 147, 152, 156, 158, 176, 178, 212, 278, 294, 296, 318, 319, 328, 338, 354, 367, 386, 680, 696, 743, 769, 821, 854, 880, 929]}, "dispersion_cm-1": {"(ζ, 0, 0)": {"ζ = 0": [-90, 0, 0, 0, 11, 22, 66, 95, 98, 103, 104, 110, 118, 131, 137, 145, 149, 158, 164, 182, 210, 291, 294, 312, 317, 330, 330, 331, 344, 344, 406, 680, 703, 719, 775, 822, 863, 874, 931], "ζ = 3/4*": [-42, 26, 42, 45, 56, 75, 77, 86, 87, 100, 104, 116, 121, 136, 137, 145, 147, 152, 167, 184, 203, 291, 300, 308, 321, 323, 331, 340, 344, 360, 392, 680, 697, 743, 770, 822, 843, 893, 932], "ζ = 3/2": [-22, 43, 51, 60, 67, 70, 73, 98, 105, 107, 109, 122, 130, 135, 144, 153, 157, 166, 170, 176, 216, 283, 303, 308, 310, 318, 329, 341, 344, 359, 378, 680, 698, 762, 764, 821, 851, 884, 928]}, "(ζ, ζ, 0)": {"ζ = 0": [-90, 0, 0, 0, 11, 22, 66, 95, 98, 103, 104, 110, 118, 131, 137, 145, 149, 158, 164, 182, 210, 291, 294, 312, 317, 330, 330, 331, 344, 344, 406, 680, 703, 719, 775, 822, 863, 874, 931], "ζ = 1/3*": [15, 42, 57, 67, 74, 79, 83, 96, 97, 106, 115, 125, 128, 137, 148, 149, 154, 164, 175, 179, 204, 288, 300, 308, 318, 323, 328, 332, 339, 366, 376, 684, 696, 752, 766, 827, 852, 877, 927], "ζ = 1/2": [-22, 43, 51, 60, 67, 70, 73, 98, 105, 107, 109, 122, 130, 135, 144, 153, 157, 166, 170, 176, 216, 283, 303, 308, 310, 318, 329, 341, 344, 359, 378, 680, 698, 762, 764, 821, 851, 884, 928]}, "(0, 0, ζ)": {"ζ = 0": [-90, 0, 0, 0, 11, 11, 66, 66, 100, 103, 103, 110, 110, 118, 137, 145, 145, 164, 164, 166, 227, 291, 291, 312, 312, 330, 330, 344, 344, 357, 410, 680, 680, 749, 778, 822, 822, 905, 941], "ζ = 3/4*": [-90, -20, -20, 23, 23, 62, 63, 63, 93, 93, 105, 113, 113, 118, 139, 144, 144, 162, 162, 162, 222, 293, 293, 315, 315, 329, 329, 343, 343, 361, 411, 680, 680, 749, 779, 822, 822, 906, 940], "ζ = 3/2": [-90, -31, -31, 36, 36, 60, 60, 84, 84, 99, 108, 115, 115, 118, 136, 141, 141, 158, 162, 162, 218, 296, 296, 318, 318, 328, 328, 342, 342, 364, 412, 680, 680, 750, 780, 822, 822, 908, 939]}}, "density_of_states": {"bin_width_cm-1": 50, "percent_of_modes": [6, 16, 17, 11, 2, 4, 16, 5, 0, 0, 0, 0, 0, 5, 2, 3, 4, 4, 3], "percent_imaginary": 1.9}, "mean_frequency_cm-1": null, "zero_point_energy_meV_per_atom": null, "vibrational_entropy_J_per_K_mol_atoms": null, "isochoric_heat_capacity_J_per_K_mol_atoms": null}, "ground_state": {"method": "r²SCAN", "program": "our DFT code", "energy_above_hull_meV_per_atom": 21, "magnetic_order": "none"}, "notes_on_the_results": {"notes": ["There are imaginary modes at 4 of the 4 wavevectors that were calculated. The lowest calculated mode is 90i cm⁻¹ at Γ. It has 100% of its kinetic energy on O, and moves the atoms mostly perpendicular to c. O moves furthest. So the crystal would distort at 0 K, unless zero-point motion prevents it. Heat can make such a structure stable, which harmonic phonons can't show.", "The sums over the modes don't count as values, since they need every mode to be real. With every imaginary mode, which is 1.9% of all, taken as a real one of the same size, the sums over the zone give a mean frequency of 307 cm⁻¹, a zero-point energy of 57.1 meV per atom, and at 298 K an entropy of 28.9 and a heat capacity of 20.0 J/(K·mol of atoms). The lowest gap in the spectrum runs from 227 to 278 cm⁻¹."]}, "run_times": {"this_property": ["Our DFT code, r²SCAN single point (13 atoms, 128 k-points): 13 s on 4 vCPUs (AMD EPYC).", "Our DFT code, r²SCAN single point, 81 runs: from 6 s (13 atoms, 128 k-points) to 27 s (26 atoms, 64 k-points) on 16 vCPUs (AMD EPYC), summing to 26 min.", "Our DFT code, r²SCAN DFPT permittivity and Born charges with their ground state (13 atoms, 50 k-points, further k-points of its own for the field's response): 13 s on 16 vCPUs (AMD EPYC).", "phonopy, phonon spectrum and thermal properties from given force constants (13 atoms): 5 s on 4 vCPUs (AMD EPYC).", "phonopy, phonon density of states from given force constants (13 atoms): 2 s on 4 vCPUs (AMD EPYC).", "phonopy, phonon dispersion from given force constants (13 atoms): 2 s on 4 vCPUs (AMD EPYC).", "Together these used 6.9 vCPU-hours."]}}